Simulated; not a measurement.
{"formula": "YF3", "space_group": "Pnma", "property": "phonon spectrum", "method": {"name": "harmonic phonons by finite displacements in r²SCAN", "program": "The DFT code for the forces and phonopy 4.13 for the interpolation, with our own scripts for the force constants and sums", "known_error": "In our tests of r²SCAN on insulators without moments, the highest optical frequency at Γ, without any longitudinal shift, was typically 1.3% from the measured one (91 crystals) and the entropy at 298 K 1.2% (62), with nine in ten within about 6 and 4%, but one soft polar mode was 30% too low."}, "notes": ["The force constants are from frozen waves at 10 distinct wavevectors, on a superlattice that is at least 13 Å across.", "The LO–TO splitting is from Born charges and ε∞ found by perturbation theory with r²SCAN.", "The optical frequencies at Γ are without the shift of the longitudinal modes.", "The sums over the modes are given whether or not the crystal survives to each temperature, and leave out anharmonicity and thermal expansion.", "An instability between the calculated wavevectors could be missed, as could a weak one to a uniform strain.", "The Debye temperature is that of a Debye spectrum with the same mean frequency, and can lie far from the usual one, which rests on the sound waves.", "The dispersion's lines are in the reciprocal axes of the conventional cell, and run from Γ up to the wave that doubles the primitive cell. A point with * is interpolated, which is least sure for the lowest branches, and can make a real mode imaginary. At ζ = 0 the longitudinal modes have their shift for that direction.", "Wavevectors q are in the reciprocal axes of the conventional cell.", "The remaining notes are on the crystal's structure and ground state.", "The gap of a halide in r²SCAN is typically 25 to 35% too narrow, by our tests."], "structure": {"cell": {"a": 6.376, "b": 6.863, "c": 4.377}, "sites": [["Y", "4c", 0.1311, 0.25, 0.062], ["F", "4c", 0.4774, 0.25, 0.9118], ["F", "8d", 0.1653, 0.5632, 0.8796]], "relaxed_in": "r²SCAN", "starting_structure": "a measured one from the Crystallography Open Database"}, "values": {"has_imaginary_modes": false, "highest_frequency_cm-1": 526, "optical_frequencies_at_gamma_cm-1": [119, 123, 135, 138, 143, 150, 165, 170, 173, 192, 195, 202, 216, 219, 220, 231, 240, 243, 254, 262, 262, 269, 272, 275, 293, 305, 310, 320, 329, 336, 340, 342, 345, 364, 365, 366, 367, 388, 389, 401, 414, 434, 438, 485, 510], "highest_longitudinal_frequency_at_gamma_cm-1": 526, "frequencies_at_zone_boundary_cm-1": {"q = (0, 1/2, 0)": [81, 81, 82, 82, 141, 141, 146, 146, 156, 156, 158, 158, 173, 173, 192, 192, 229, 229, 232, 232, 250, 250, 273, 273, 277, 277, 293, 293, 312, 312, 320, 320, 342, 342, 359, 359, 365, 365, 379, 379, 395, 395, 413, 413, 477, 477, 510, 510], "q = (1/2, 0, 0)": [90, 90, 90, 90, 132, 132, 140, 140, 158, 158, 177, 177, 196, 196, 203, 203, 213, 213, 216, 216, 250, 250, 276, 276, 285, 285, 300, 300, 303, 303, 327, 327, 327, 327, 347, 347, 363, 363, 368, 368, 406, 406, 422, 422, 466, 466, 515, 515], "q = (1/2, 0, 1/2)": [101, 101, 122, 122, 123, 123, 146, 146, 198, 198, 198, 198, 198, 198, 204, 204, 212, 212, 216, 216, 236, 236, 248, 248, 275, 275, 295, 295, 301, 301, 320, 320, 327, 327, 362, 362, 362, 362, 364, 364, 406, 406, 408, 408, 480, 480, 488, 488], "q = (0, 1/2, 1/2)": [106, 106, 135, 135, 141, 141, 151, 151, 176, 176, 186, 186, 190, 190, 207, 207, 209, 209, 228, 228, 244, 244, 270, 270, 282, 282, 282, 282, 296, 296, 303, 303, 332, 332, 341, 341, 369, 369, 375, 375, 412, 412, 420, 420, 467, 467, 492, 492], "q = (1/2, 1/2, 0)": [106, 106, 106, 106, 134, 134, 134, 134, 159, 159, 159, 159, 208, 208, 208, 208, 213, 213, 213, 213, 249, 249, 249, 249, 290, 290, 290, 290, 322, 322, 322, 322, 333, 333, 333, 333, 376, 376, 376, 376, 407, 407, 407, 407, 495, 495, 495, 495], "q = (1/2, 1/2, 1/2)": [111, 111, 111, 111, 158, 158, 158, 158, 169, 169, 169, 169, 202, 202, 202, 202, 218, 218, 218, 218, 242, 242, 242, 242, 281, 281, 281, 281, 310, 310, 310, 310, 350, 350, 350, 350, 358, 358, 358, 358, 428, 428, 428, 428, 473, 473, 473, 473], "q = (0, 0, 1/2)": [117, 117, 118, 118, 135, 135, 140, 140, 173, 173, 187, 187, 202, 202, 219, 219, 224, 224, 227, 227, 248, 248, 262, 262, 274, 274, 279, 279, 294, 294, 314, 314, 328, 328, 352, 352, 358, 358, 367, 367, 401, 401, 410, 410, 476, 476, 498, 498]}, "dispersion_cm-1": {"(ζ, 0, 0)": {"ζ = 0": [0, 0, 0, 119, 123, 135, 138, 143, 150, 165, 170, 173, 193, 195, 202, 216, 219, 220, 235, 240, 243, 262, 262, 269, 272, 275, 293, 305, 309, 310, 329, 336, 340, 342, 345, 364, 365, 366, 367, 370, 388, 401, 414, 434, 438, 476, 510, 520], "ζ = 1/4*": [46, 47, 83, 124, 124, 133, 138, 141, 145, 146, 168, 179, 195, 196, 206, 216, 217, 218, 229, 235, 249, 257, 264, 270, 271, 279, 292, 304, 306, 306, 326, 332, 336, 340, 346, 357, 361, 363, 367, 369, 396, 410, 412, 433, 446, 476, 513, 517], "ζ = 1/2": [90, 90, 90, 90, 132, 132, 140, 140, 158, 158, 177, 177, 196, 196, 203, 203, 213, 213, 216, 216, 250, 250, 276, 276, 285, 285, 300, 300, 303, 303, 327, 327, 327, 327, 347, 347, 363, 363, 368, 368, 406, 406, 422, 422, 466, 466, 515, 515]}, "(0, ζ, 0)": {"ζ = 0": [0, 0, 0, 119, 123, 135, 138, 143, 150, 165, 170, 173, 193, 195, 202, 219, 220, 231, 239, 243, 254, 262, 262, 265, 269, 272, 275, 293, 310, 320, 327, 329, 336, 340, 342, 345, 365, 366, 367, 388, 389, 401, 414, 434, 438, 485, 510, 526], "ζ = 1/4*": [42, 42, 81, 111, 112, 136, 144, 144, 153, 161, 169, 170, 170, 188, 202, 205, 223, 230, 239, 243, 244, 252, 268, 269, 273, 285, 286, 288, 310, 316, 318, 327, 340, 343, 350, 354, 361, 369, 372, 382, 386, 397, 418, 431, 447, 494, 501, 522], "ζ = 1/2": [81, 81, 82, 82, 141, 141, 146, 146, 156, 156, 158, 158, 173, 173, 192, 192, 229, 229, 232, 232, 250, 250, 273, 273, 277, 277, 293, 293, 312, 312, 320, 320, 342, 342, 359, 359, 365, 365, 379, 379, 395, 395, 413, 413, 477, 477, 510, 510]}, "(0, 0, ζ)": {"ζ = 0": [0, 0, 0, 119, 123, 138, 143, 150, 165, 170, 173, 189, 193, 195, 202, 216, 219, 220, 231, 240, 243, 254, 262, 269, 272, 275, 293, 304, 305, 310, 320, 336, 340, 342, 345, 364, 365, 366, 367, 388, 389, 400, 414, 419, 438, 485, 498, 510], "ζ = 1/4*": [64, 68, 96, 125, 126, 133, 149, 160, 167, 180, 180, 184, 190, 196, 202, 219, 221, 232, 235, 243, 246, 252, 264, 265, 266, 267, 273, 292, 294, 305, 321, 332, 332, 335, 345, 363, 363, 363, 370, 372, 389, 396, 412, 415, 460, 492, 496, 499], "ζ = 1/2": [117, 117, 118, 118, 135, 135, 140, 140, 173, 173, 187, 187, 202, 202, 219, 219, 224, 224, 227, 227, 248, 248, 262, 262, 274, 274, 279, 279, 294, 294, 314, 314, 328, 328, 352, 352, 358, 358, 367, 367, 401, 401, 410, 410, 476, 476, 498, 498]}}, "density_of_states": {"bin_width_cm-1": 40, "percent_of_modes": [0, 1, 6, 11, 11, 13, 11, 12, 11, 9, 7, 3, 5, 0]}, "mean_frequency_cm-1": 274, "mean_frequency_by_element_cm-1": {"Y": 197, "F": 300}, "debye_temperature_of_the_mean_frequency_K": 526, "widest_gap_cm-1": 0, "zero_point_energy_meV_per_atom": 51.0, "vibrational_free_energy_meV_per_atom": {"50 K": 51, "100 K": 49, "200 K": 39, "298 K": 21, "600 K": -77, "1000 K": -263}, "vibrational_entropy_J_per_K_mol_atoms": {"50 K": 0.9, "100 K": 4.8, "200 K": 14.4, "298 K": 22.3, "600 K": 38.3, "1000 K": 50.7}, "isochoric_heat_capacity_J_per_K_mol_atoms": {"50 K": 2.6, "100 K": 9.4, "200 K": 18.0, "298 K": 21.3, "600 K": 23.9, "1000 K": 24.6}, "isochoric_specific_heat_at_298_K_J_per_g_K": 0.584, "mean_on_site_force_constant_N_per_m": {"Y": 247, "F": 113}, "rms_displacement_along_one_axis_at_298_K_Å": {"Y": 0.066, "F": 0.091}, "rms_displacement_along_one_axis_at_0_K_Å": {"Y": 0.035, "F": 0.059}, "rms_displacement_by_axis_at_298_K_Å": {"Y": {"a": 0.064, "b": 0.061, "c": 0.073}, "F": {"a": 0.089, "b": 0.089, "c": 0.094}}}, "measured": ["Measured: heat capacity 95.2 J/(mol K).", "Measured: highest zone-centre phonon 514 cm⁻¹ (295 K, polarized Raman).", "Measured: standard entropy 88.7 J/(mol K) (298 K).", "Measured: standard entropy 88.7 J/(mol K), or 22.2 J/(K·mol of atoms) (298 K)."], "ground_state": {"method": "r²SCAN", "program": "dft", "energy_above_hull_meV_per_atom": 0, "magnetic_order": "none"}, "notes_on_the_results": {"notes": ["The zone's boundary is listed only where a wave doubles the cell. The softest mode there has 68% of its kinetic energy on Y and 32% on F, and moves the atoms mostly along a. Y moves furthest.", "The spectrum has no gap wider than 6 cm⁻¹."]}, "run_times": {"this_property": ["r²SCAN single point, 15 runs (16 atoms, 64 k-points): 7 to 40 s each on 4 vCPUs (AMD EPYC), summing to 4.6 min.", "r²SCAN single point, 71 runs: from 8 s (32 atoms, 32 k-points) to 69 s (64 atoms, 16 k-points) on 16 vCPUs, summing to 26 min.", "r²SCAN DFPT permittivity and Born charges with their ground state (16 atoms, 48 k-points): 70 s on 16 vCPUs (Intel Xeon).", "phonopy, phonon spectrum and thermal properties from given force constants (16 atoms): 4 s on 4 vCPUs (AMD EPYC).", "phonopy, phonon density of states from given force constants (16 atoms): 2 s on 4 vCPUs (AMD EPYC).", "phonopy, phonon dispersion from given force constants (16 atoms): 2 s on 4 vCPUs (AMD EPYC).", "Together these used 7.6 vCPU-hours."]}}